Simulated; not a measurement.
{"formula": "Sr2InRh3O8", "space_group": "R3m", "property": "refractive index and optical absorption", "method": {"name": "r²SCAN by independent particles, moved to HSE06's gap, without excitons, local fields, phonons or spin–orbit coupling", "program": "dft", "known_error": "In our tests on 54 crystals with direct gaps over 1.2 eV, it missed the refractive index measured below the gap by 3% on average, while Abbe numbers were about a quarter too high, and absorption near the edge was often only half the measured."}, "notes": ["If this gap lies between the filled and the empty d levels of Rh, excitations within that shell can absorb light far below it.", "The onsets share the error of HSE06's gap. In our tests on 13 compounds of Ru, Rh or Os without moments, to which it gave under 2.3 eV, HSE06's gap was always wider than the measured one, by 0.35 eV on average.", "Coordinates of k are in the reciprocal axes of the conventional cell.", "The remaining notes are on the crystal's structure and ground state.", "The gap of an oxide of Zn, Cd, In or tetravalent Sn in r²SCAN is often half the real one."], "values": {"refractive_index_at_long_wavelengths": 2.19, "electronic_permittivity": 4.8, "refractive_index_at_589_nm": 2.29, "refractive_index_at_589_nm_by_polarisation": {"across c": 2.38, "along c": 2.1}, "birefringence_at_long_wavelengths": 0.219, "birefringence_at_589_nm": 0.275, "abbe_number": 14, "onset_of_direct_absorption_at_1_per_μm_eV": 3.19, "onset_above_band_gap_eV": 0.19, "onset_of_direct_absorption_at_10_per_μm_eV": 3.43, "direct_absorption_at_589_nm_per_μm": 0, "efficiency_of_an_ideal_solar_cell_0.5_μm_thick_by_direct_absorption_percent": 3.1}, "structure": {"cell": {"a": 6.311, "c": 17.296}, "sites": [["Sr", "3a", 0, 0, 0], ["Sr", "3a", 0, 0, 0.3423], ["In", "3a", 0, 0, 0.5177], ["Rh", "9b", 0.1642, 0.8358, 0.8264], ["O", "3a", 0, 0, 0.2114], ["O", "3a", 0, 0, 0.7716], ["O", "9b", 0.1663, 0.8337, 0.1006], ["O", "9b", 0.1799, 0.8201, 0.559]], "relaxed_in": "r²SCAN", "starting_structure": "a calculated one from the Alexandria database"}, "ground_state": {"method": "r²SCAN", "program": "dft", "energy_above_hull_meV_per_atom": 92, "magnetic_order": "none"}, "notes_on_the_results": {"notes": ["Every transition is moved up by 1.43 eV, which makes the least direct gap 2.99 eV, as in HSE06. That is also its band gap.", "The transition across r²SCAN's least direct gap, at the zone-boundary point k = (0, 0.5, 1), is weak: its Kane energy 2|p|²/m is 0.01 eV, as a mean over polarisations. The first transition at that point whose mean Kane energy is 1 eV or more lies 2.78 eV higher.", "The polarisations' onsets lie close together: their spread, from where one reaches 1 per μm to where all do, is 0.04 eV.", "Up to 10 eV, the mean ε₂, smoothed by 0.1 eV, has peaks of 3.3 at 4.2 eV, 7.2 at 6.8 eV and 9.0 at 7.4 eV.", "Sunlight (AM1.5G) offers 1.9 mA/cm² above the band gap of 2.99 eV, of which a film 500 nm thick on a mirror, with no reflection at its front, absorbs 1.3. With only the radiative loss of a perfect absorber with that gap, a film's efficiency would be 3.1%."]}, "run_times": {"this_property": ["HSE06 single point (14 atoms, 4×4×4 k-mesh): 19 s on 16 vCPUs (AMD EPYC).", "r²SCAN single point with independent-particle optics (14 atoms, 108 k-points, 134 bands, k·p interpolation between the k-points): 52 s on 4 vCPUs (AMD EPYC).", "r²SCAN single point with independent-particle optics (14 atoms, 108 k-points, 1 k-point for the optics, 46 empty bands): 21 s on 4 vCPUs (AMD EPYC).", "Together these used 9.9 vCPU-minutes."]}}